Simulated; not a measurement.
{"formula": "MoB2", "space_group": "R-3m", "property": "dilute substitutional solute", "of": {"solute": "Zn"}, "method": {"name": "r²SCAN supercell, relaxed in a fixed cell and corrected for its strain", "program": "dft", "known_error": "In pure non-magnetic metals, plain r²SCAN missed 22 measured heats of solution by 0.13 eV on average and up to 0.5, 32 changes of volume by 0.6 Å³ and up to 3.8, with transition metals' the worst, and 18 bindings with a vacancy by 0.07 eV and up to 0.2, and all three heats at saturation were 0.3 to 0.7 eV too high; no compound was checked."}, "notes": ["One atom of Zn took the place of one of Mo or B in a supercell of 96 atoms that repeats every 9.8 Å, and the atoms were relaxed in the fixed cell. Each of three unlike sites was calculated.", "An element's sites are numbered in the order in which the structure lists them."], "values": {"replaces": "Mo", "heat_of_solution_from_its_element_eV": 1.37, "chemical_potential_of_the_replaced_atom_for_that_heat_from_its_element_eV": -1.35, "heat_of_solution_at_saturation_eV": 1.37, "change_of_volume_Å3_per_solute_atom": 0.6}, "structure": {"cell": {"a": 3.014, "c": 20.861}, "sites": [["Mo", "6c", 0, 0, 0.0755], ["B", "6c", 0, 0, 0.1816], ["B", "6c", 0, 0, 0.3322]], "relaxed_in": "r²SCAN", "starting_structure": "a calculated one from the Materials Project"}, "ground_state": {"method": "r²SCAN", "program": "dft", "energy_above_hull_meV_per_atom": 0, "magnetic_order": "none"}, "notes_on_the_results": {"notes": ["Its heat of solution on Mo is 1.37 eV, counted from hcp Zn (space group P6_3/mmc). That is for the growth of the host that favours the solute most, with a chemical potential, counted from the element at 0 K, of −1.35 eV for Mo, in equilibrium with elemental B. The heat would be 2.33 eV on B1 and 3.94 eV on B2, in the growth that favours each. So those differences needn't be site preferences. The Zn prefers the site of Mo to that of B1 by 1.25 eV where the host is grown poorest in Mo, and the site of Mo to that of B1 by 0.36 eV where it is poorest in B. None of the compounds of Zn that were calculated would form first in that growth, so the heat at saturation is the same. The higher the heat at saturation, the less dissolves.", "With the Zn on Mo, relaxing moves the nearest atoms: 10 B by between 0.03 Å inwards and 0.09 Å outwards. The Zn ends 0.24 Å off the site, and as nearest neighbours has 10 B at 2.06 to 2.51 Å. By the cell's stress and the host's bulk modulus, each atom of Zn would swell the crystal by 0.6 Å³, or 6% of a mean atom's volume. This state has no moments, and no run started with one on the solute.", "On B1 the Zn would change the volume by +8.1 Å³, and has 3 B at 2.06 Å and 4 Mo at 2.37 to 2.46 Å. On B2 it would change the volume by +10.3 Å³, and has 3 B at 1.90 Å.", "No site between the atoms was calculated. Each cell was relaxed again after the Zn had been pushed 0.3 Å off its place, so that no symmetry could hold it. That gained no more than 0.02 eV. A lower form may still have been missed. Zero-point motion and the entropy of vibrations are left out."]}, "run_times": {"this_property": ["Choice of a supercell: 3 s on 16 vCPUs (AMD EPYC).", "r²SCAN single point, 9 runs: from 17 s (6 atoms, 2,800 k-points) to 94 s (96 atoms, 175 k-points) on 16 vCPUs (AMD EPYC), summing to 7.5 min.", "r²SCAN relaxation in a fixed cell, 9 runs (96 atoms, 3×3×3 k-mesh): from 30 s (4 steps) to 1.7 min (6 steps) on 16 vCPUs (AMD EPYC), summing to 8.9 min.", "Together these used 4.4 vCPU-hours.", "Its runs, timed or not, include those on the perfect crystal, but not any shared ones behind its elements' energies and its competing phases."]}}